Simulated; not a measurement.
{"formula": "AgCoO2", "space_group": "P6_3/mmc", "property": "point defect", "of": {"defect": "interstitial H"}, "method": {"name": "HSE06 supercell at one k-point, with the atoms held where r²SCAN left them after a search in PBEsol, and corrected for its size", "program": "VASP 6.6.1, with our DFT code for the band gap and the permittivities, and pydefect 0.10.1 for the correction", "known_error": "Hydrogen's levels were 0.09 eV from measured ones on average in eight semiconductors."}, "notes": ["Charges from +1 to −1 were calculated, in a supercell of 96 atoms whose images lie 9.9 Å apart. There, at one mean-value k-point, away from Γ, VASP relaxed eleven defect structures with PBEsol, and then, with r²SCAN, the best at each charge that the defect held. A relaxation stops, often at its first step in the second functional, once it is predicted to gain under 4 meV more in the first or 8 meV in the second, and that gain is counted. One that runs out of steps may have up to 50 meV left. The size correction (after Kumagai and Oba) uses a static permittivity of 11.3 to 13.0 by axis.", "Only its likeliest places were calculated, so a lower one may have been missed. Only the nearest neighbours are listed, so longer bonds may be left out. The host's Co may turn high-spin beside a defect, which wasn't sought, so lower states may have been missed.", "HSE06 may make the gap of a non-magnetic compound of Co far too wide, as it does pyrite's by over 1 eV, so levels may lie nearer one edge or both than is given.", "The remaining notes are on the crystal's structure and ground state.", "r²SCAN puts Cu's and Ag's filled d levels too high, so such a compound's gap is typically 0.8 to 1.5 eV too narrow, and can close."], "values": {"host_band_gap_eV": 2.76, "stable_charges": [1, 0], "transition_levels": [{"charges": "+1/0", "above_valence_band_eV": 2.54, "below_conduction_band_eV": 0.22}]}, "structure": {"cell": {"a": 2.859, "c": 12.282}, "sites": [["Ag", "2c", "1/3", "2/3", 0.25], ["Co", "2a", 0, 0, 0], ["O", "4f", "1/3", "2/3", 0.0778]], "relaxed_in": "r²SCAN", "starting_structure": "a calculated one from the Materials Project"}, "ground_state": {"method": "r²SCAN", "program": "our DFT code", "energy_above_hull_meV_per_atom": 0, "magnetic_order": "none"}, "notes_on_the_results": {"notes": ["VASP then ran HSE06 on two of the defect's structures and on the perfect cell, with the atoms held. Those are the states that were stable in r²SCAN or might become so, and the hybrid hasn't tested any other charge. The valence-band top is the perfect cell's highest level, moved by r²SCAN's step from its k-point to the true top, and the gap of 2.8 eV is HSE06's by our DFT code.", "As the Fermi level rises through the gap, the defect's charge goes from +1 to 0. (+1/0) lies 2.54 eV above the valence-band top and 0.22 eV below the conduction-band bottom. No negative state was found to be stable in the gap.", "Counting from the valence-band top, the study from r²SCAN's energies, in the same gap, has (+1/0) at 2.15 eV.", "At a charge of +1, it has 1 O at 0.99 Å. At a charge of 0, with one unpaired electron and 54% of the atoms' spin on three Ag and one H, it has 3 Ag at 1.76 Å."]}, "run_times": {"this_property": ["Our DFT code, r²SCAN single point (8 atoms, 128 k-points): 3 s on 4 vCPUs (AMD EPYC 9R45).", "Our DFT code, HSE06 single point with band energies (8 atoms, 300 k-points, bands at 4 k-points): 50 s on 16 vCPUs (Intel Xeon).", "Our DFT code, r²SCAN single point with band energies (8 atoms, 300 k-points, bands at 4 k-points): 6 s on 4 vCPUs (Intel Xeon).", "Our DFT code, r²SCAN DFPT Γ-point phonons, permittivity and Born charges with their ground state (8 atoms, 363 k-points, further k-points of its own for the field's response): 21 s on 16 vCPUs (AMD EPYC).", "pydefect, finite-size charge corrections, 12 runs: 2 to 4 s each on 4 vCPUs (Intel Xeon), summing to 29 s.", "Its runs, timed or not, include those on the perfect crystal, and the semilocal search for the defect's structures."]}}